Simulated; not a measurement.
{"formula": "ScZr2Se", "space_group": "Cmcm", "property": "plasma frequency and Fermi velocity", "method": {"name": "r²SCAN", "program": "The DFT code and BoltzTraP2 26.3.1", "known_error": "In our tests on 28 metals, its plasma frequencies missed the measured ones by 13% in the median and were mostly too high, most of all in the magnets Fe and FeSn, at 1.7 and 2.6 times the measured."}, "notes": ["BoltzTraP2 interpolated the bands from 1298 irreducible k-points. The sums over the Fermi surface are at 300 K, without spin–orbit coupling. The plasma frequency is Drude's, unscreened. All electrons are taken to have one mean free path λ, which isn't calculated. Correlations that make electrons heavier are left out.", "These are the figures of the magnetic order that is given, and can change much with that order."], "caution": "The crystal's structure or ground state is in some doubt; see the notes after the results.", "structure": {"cell": {"a": 3.514, "b": 10.597, "c": 9.043}, "sites": [["Sc", "4c", 0, 0.0638, 0.25], ["Zr", "8f", 0, 0.3662, 0.0388], ["Se", "4c", 0, 0.7727, 0.25]], "relaxed_in": "r²SCAN", "starting_structure": "a calculated one from the Alexandria database"}, "values": {"plasma_frequency_eV": 2.1, "rms_fermi_velocity_1e5_m_per_s": 2.71, "resistivity_times_mean_free_path_1e-16_ohm_m2": 35.2, "lowest_plasma_frequency_eV": 0.95, "highest_plasma_frequency_eV": 2.98, "resistivity_times_mean_free_path_along_best_axis_1e-16_ohm_m2": 19.7, "resistivity_times_mean_free_path_along_worst_axis_1e-16_ohm_m2": 131}, "ground_state": {"method": "r²SCAN", "program": "dft", "energy_above_hull_meV_per_atom": 103, "magnetic_order": "antiferromagnetic", "kind_of_order_is_decided_in_this_method": false}, "notes_on_the_results": {"notes": ["The plasma frequency is 2.98 eV along a, 1.87 along c and 0.95 along b, with a root mean square of 2.10. On their own k-mesh, these sums have 0.49 states per eV and atom at the Fermi level.", "The resistivity times λ is 19.7 × 10⁻¹⁶ Ω m² along a, 37.2 along c and 131 along b, with a harmonic mean of 35.2.", "The remaining notes are on the crystal's structure and ground state.", "The magnetic order is undecided, since the lowest states are too close to rank with confidence. Only some starts reach its moments, and DFT often gives such a metal moments that the real one lacks, so this one's may not be real."]}, "run_times": {"this_property": ["r²SCAN single point with band energies, 8 runs (16 atoms, 288 k-points, spin-polarised): from 63 s (bands at 84 k-points) to 2.0 min (bands at 649 k-points) on 16 vCPUs (AMD EPYC), summing to 13 min.", "BoltzTraP2, band interpolation and Boltzmann transport, 4 runs (16 atoms): from 4 s (16 bands, 84 irreducible k-points) to 14 s (22 bands, 1,298 irreducible k-points) on 4 vCPUs (AMD EPYC), summing to 27 s.", "Together these used 3.4 vCPU-hours."]}}